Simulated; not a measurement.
{"formula": "IrH2Cl6", "space_group": "C2/c", "property": "magnetic ground state among collinear orders", "method": {"name": "r²SCAN+rVV10", "program": "The DFT code, and the DFT code for spin–orbit coupling, in r²SCAN's locally collinear form", "known_error": "On insulators without a U in our tests, it told rightly whether a magnet has a net moment or is an antiferromagnet in 124 of 135, missed measured ordered moments by 0.4 μB on average, and gave an order to 9 of 22 that really have none. Its competing phases and elements may have used any of our builds. Put on one zero, their energies agreed within 0.13 meV per atom in nine of ten, but about one magnetic run in fifty ended in another state."}, "notes": ["The moments are spins alone, and a site's is that within a sphere whose radius is about 0.4 of its atom's shortest bond. That holds only a third to three quarters of a 4d or 5d ion's spin.", "A label such as Cl1 counts that element's sites, in the structure's order.", "The values with spin–orbit coupling rest on a further run, with no atom moved and the spins started along c. All the others leave it out.", "Without a U, the gap in r²SCAN+rVV10 of a compound with moments on an open d shell can be several times too narrow.", "The magnetic orders were compared without spin–orbit coupling, which is strong on Ir, and can change which is lowest."], "caution": "Some of these results are doubtful; see the notes after them.", "structure": {"cell": {"a": 12.136, "b": 10.62, "c": 6.023, "beta": 97.65}, "sites": [["Ir", "4e", 0, 0.0853, 0.25], ["H", "8f", 0.1225, 0.4763, 0.789], ["Cl", "8f", 0.105, 0.078, 0.6085], ["Cl", "8f", 0.1153, 0.2299, 0.1303], ["Cl", "8f", 0.1307, 0.4101, 0.6103]], "relaxed_in": "r²SCAN+rVV10", "starting_structure": "a calculated one from the Alexandria database"}, "values": {"magnetic_order": "antiferromagnetic", "kind_of_order_is_decided_in_this_method": true, "net_moment_μB_per_formula_unit": 0.0, "site_moments_μB": {"Ir": [0.45, -0.45], "Cl1": [0.03, -0.03], "Cl2": [0.12, -0.12]}, "with_spin_orbit": {"sizes_of_spin_moments_μB": {"Ir": 0.27}}, "without_it_on_the_same_k_points": {"sizes_of_spin_moments_μB": {"Ir": 0.45}}, "list_of_orders": [{"order": "the ground state's order (spins opposed in all of the Ir–Ir pairs at 3.51 Å and all at 7.30 Å)", "energy_meV_per_magnetic_atom": -2.4}, {"order": "spins opposed in all of the Ir–Ir pairs at 3.51 Å and half at 7.30 Å", "energy_meV_per_magnetic_atom": -2.2}, {"order": "spins opposed in all of the Ir–Ir pairs at 3.51 Å and none at 7.30 Å", "energy_meV_per_magnetic_atom": -1.9}, {"order": "spins opposed in half of the Ir–Ir pairs at 3.51 Å and all at 7.30 Å", "energy_meV_per_magnetic_atom": -1.3}, {"order": "parallel spins", "energy_meV_per_magnetic_atom": 0}]}, "ground_state": {"method": "r²SCAN+rVV10", "program": "The DFT code, and the DFT code for spin–orbit coupling, in r²SCAN's locally collinear form", "energy_above_hull_meV_per_atom": 21}, "notes_on_the_results": {"notes": ["By their coarse meshes of k-points, the list's energies can be several meV off.", "Spins are opposed in all of the Ir–Ir pairs at 3.51 Å. The spins form alternating (001) layers, 3.0 Å apart.", "This is the lowest state found from 15 collinear starts. The list's distances and energies, per Ir, are from rougher runs with fewer k-points, on the structure relaxed from parallel spins. With the full k-points, and relaxed only where that promised a gain, this state lies 2.4 meV per Ir below parallel spins. Relaxing this order promised next to no gain, so its structure is the one to which the parallel start relaxed. The list leaves out further states, from −0.9 up.", "The two runs' gaps are 0.44 eV with the coupling and 0.39 eV without it. The gap with the coupling is given as it stands, so its difference from the ground state's own gap includes the change of PAW data. The spins' common axis was held where it started, and another may be lower in energy.", "With spin–orbit coupling, Ir's spin density can point many ways within each atom, and r²SCAN has no unique form for that. The run with it takes the locally collinear form, which follows the spin's direction at each point. The gap and Ir's spin can depend strongly on that choice, and on the code. The projected form, which is the DFT code's default and takes only the spin along one axis, tends to give narrower gaps, and the multicollinear form wider ones. None is known to be the most accurate.", "The integral of the spin density's size, whatever its direction, is 1.04 μB per formula unit with the coupling and 1.07 without it."]}}